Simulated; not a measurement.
{"formula": "CaAu2Al", "space_group": "R-3m", "property": "Mössbauer parameters", "of": {"nucleus": "197Au"}, "method": {"name": "r²SCAN", "program": "dft", "known_error": "Those of linear gold(I) were 11 to 38% too small, and those of square-planar gold(III) up to 1.9 mm/s off, most of all where the measured one is near zero."}, "notes": ["Spin–orbit coupling is left out, which can move the gradients at and beside Au. In our tests it moved some heavy elements' by next to nothing, and Bi's in Bi₂Se₃ by over half.", "The line was fitted to shifts from −1.47 to +2.45 mm/s, so one outside that range may be further off."], "caution": "The crystal's structure or ground state is in some doubt; see the notes after the results.", "structure": {"cell": {"a": 4.452, "c": 15.149}, "sites": [["Ca", "3a", 0, 0, 0], ["Au", "6c", 0, 0, 0.2075], ["Al", "3b", 0, 0, 0.5]], "relaxed_in": "r²SCAN", "starting_structure": "a calculated one from the Alexandria database"}, "values": {"sites": {"Au": {"isomer_shift_mm_per_s": null, "quadrupole_splitting_mm_per_s": 2.41, "Vzz_1e21_V_per_m2": 22.7, "asymmetry": 0, "Vzz_axis": "along c"}}}, "ground_state": {"method": "r²SCAN", "program": "dft", "energy_above_hull_meV_per_atom": 69, "magnetic_order": "none"}, "notes_on_the_results": {"notes": ["The parameters are for atoms at rest. Velocities are for the γ ray of 77.3 keV. The splitting has the sign of eQVzz, for the ground level's tabulated quadrupole moment Q of +547 mb (Stone, IAEA, INDC(NDS)-0833, 2021).", "At Au the isomer shift comes out as +4.56 mm/s.", "By Löwdin's projections in the DFT code, Au's d orbitals hold 9.65 electrons, and dxy + dx²−y² − (dxz + dyz)/2 − dz² is −0.06, with z along the axis of Vzz. These counts move charge from anions to cations, so they compare only between sites with like neighbours, and to about 0.03 electron. A positive imbalance makes Vzz more positive, but uneven p orbitals, which aren't counted, often outweigh it.", "The isomer shift is against a source in Pt, from the density at the nucleus by a straight line that is fitted to the measured shifts of 12 sites. It misses those by nearly a fifth of their range, so the shift isn't given as a value.", "The remaining notes are on the crystal's structure and ground state.", "The crystal lies 69 meV per atom above another structure of this formula, one from our own calculations in space group Pnma."]}, "run_times": {"this_property": ["r²SCAN single point with electric field gradients (4 atoms, 12,800 k-points): 58 s on 4 vCPUs (Intel Xeon).", "r²SCAN single point with electric field gradients on a coarser k-mesh as a check (4 atoms, 5,488 k-points): 34 s on 4 vCPUs (Intel Xeon).", "r²SCAN single point (4 atoms, 2,560 k-points): 30 s on 4 vCPUs (Intel Xeon).", "Together these used 8.1 vCPU-minutes."]}}